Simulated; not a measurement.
{"formula": "Y3ZnAl3", "space_group": "C2/m", "property": "orbital make-up of the electronic states", "method": {"name": "r²SCAN, with Löwdin's projections of the states", "program": "our DFT code", "known_error": "In our tests on 61 crystals, our DFT code and VASP agreed within 0.05 eV on a centre and 1 point on a share nine times in ten, but another choice of orbitals often changes a share by 10 to 60% of itself, and typically moves a centre by 0.1 eV, or by 0.3 for an early metal's d and 0.7 for a metal's p."}, "notes": ["Our DFT code projects the states on free atoms' orbitals, made orthogonal by Löwdin's method, and our own script averages over energy, so counts and shares are approximate.", "A shell's centre is the mean energy of the middle 80% of its filled states, over all its element's atoms, and its marks are the means around their 10% and 90% points. Its count includes its share of the bonds, so a formally empty shell has one too.", "In our tests against measurement (in arXiv:1505.05245 and arXiv:2007.11150), r²SCAN put the d states of Zn and Cd 1.6 to 3.2 eV too high.", "Energies are from the Fermi level, and states are counted down to −17 eV. A shell may have gaps between its marks, so its centre is a mean and needn't be a level. Weight in a distant band can pull a mark far out, and the centre too.", "Densities of states are of both spins, and are converged to about 5%, except beside narrow peaks and in dips. Those at the Fermi level are averaged over about 0.1 eV, so beside a steep edge they take in its tail.", "The rest of the states lies in shells that aren't named, such as most elements' outer s, or in no orbital, as between the atoms. Most metals' empty p shells aren't projected on, so their neighbours' counts and shares take in part of that weight.", "The d shell of Y is wide enough to take in part of the neighbours' states, so its weight in the filled states and at the Fermi level can be too high."], "caution": "The crystal's structure or ground state is in some doubt; see the notes after the results.", "values": {"filled_shells": {"Y 4d": {"electrons_per_atom": 2.1, "centre_eV": -1.53, "lower_mark_eV": -4.9, "upper_mark_eV": -0.2}, "Zn 3d": {"electrons_per_atom": 9.9, "centre_eV": -7.35, "lower_mark_eV": -7.5, "upper_mark_eV": -7.2}, "Al 3p": {"electrons_per_atom": 2.6, "centre_eV": -1.92, "lower_mark_eV": -5.2, "upper_mark_eV": -0.5}}, "states_at_the_fermi_level_per_eV_per_atom": 0.48, "mean_states_per_eV_per_atom_in_ranges_from_the_fermi_level": {"−1.5 to 0 eV": 0.78, "−0.3 to 0 eV": 0.59, "0 to 0.3 eV": 0.46, "0 to 1.5 eV": 0.54}, "shares_at_the_fermi_level_percent": {"Y 4d": 67, "Al 3p": 25, "the rest": 8}, "states_at_the_fermi_level_per_eV_per_atom_of_its_element": {"Y 4d": 0.75, "Zn 3d": 0.013, "Al 3p": 0.28}}, "structure": {"cell": {"a": 10.856, "b": 4.432, "c": 14.402, "beta": 110.04}, "sites": [["Y", "4i", 0.037, 0, 0.3824], ["Y", "4i", 0.1018, 0, 0.9209], ["Y", "4i", 0.2437, 0, 0.2236], ["Zn", "4i", 0.2529, 0, 0.6059], ["Al", "4i", 0.3668, 0, 0.4565], ["Al", "4i", 0.3914, 0, 0.9244], ["Al", "4i", 0.46, 0, 0.7648]], "relaxed_in": "r²SCAN", "starting_structure": "a calculated one from the Alexandria database"}, "ground_state": {"method": "r²SCAN", "program": "our DFT code", "energy_above_hull_meV_per_atom": 6, "magnetic_order": "ferromagnetic"}, "notes_on_the_results": {"notes": ["Within 1.5 eV of the Fermi level the density of states, per eV and atom and averaged over about 0.1 eV, is highest (1.01) at −0.55 eV. It stays above half of that from −1.68 to −0.03 eV, which reaches beyond those 1.5 eV. Within 1.5 eV of the Fermi level it is lowest (0.43) at +0.10 eV.", "The remaining notes are on the crystal's structure and ground state.", "DFT often gives a metal weak moments that the real one lacks, so this one's may not be real."]}, "run_times": {"this_property": ["Our DFT code, r²SCAN single point with density of states (14 atoms, 9×9×9 k-mesh, 16×16×16 k-mesh for the density of states, spin-polarised): 6.1 min on 16 vCPUs (AMD EPYC)."]}}